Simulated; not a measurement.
{"formula": "RhPt12Ga3", "space_group": "P4/mmm", "property": "orbital make-up of the electronic states", "method": {"name": "r²SCAN, with Löwdin's projections of the states", "program": "our DFT code", "known_error": "In our tests on 61 crystals, our DFT code and VASP agreed within 0.05 eV on a centre and 1 point on a share nine times in ten, but another choice of orbitals often changes a share by 10 to 60% of itself, and typically moves a centre by 0.1 eV, or by 0.3 for an early metal's d and 0.7 for a metal's p."}, "notes": ["Our DFT code projects the states on free atoms' orbitals, made orthogonal by Löwdin's method, and our own script averages over energy, so counts and shares are approximate.", "A shell's centre is the mean energy of the middle 80% of its filled states, over all its element's atoms, and its marks are the means around their 10% and 90% points. Its count includes its share of the bonds, so a formally empty shell has one too.", "Energies are from the Fermi level, and states are counted down to −12 eV, or −17 for Ga 4s and Ga 4p. A shell may have gaps between its marks, so its centre is a mean and needn't be a level. Weight in a distant band can pull a mark far out, and the centre too.", "Densities of states are of both spins, and are converged to about 5%, except beside narrow peaks and in dips. Those at the Fermi level are averaged over about 0.1 eV, so beside a steep edge they take in its tail.", "The rest of the states lies in shells that aren't named, such as most elements' outer s, or in no orbital, as between the atoms. Most metals' empty p shells aren't projected on, so their neighbours' counts and shares take in part of that weight.", "These states are calculated without spin–orbit coupling, which would split Pt 5d.", "The remaining notes are on the crystal's structure and ground state.", "The magnetic orders were compared without spin–orbit coupling, which is strong on Rh, and can change which is lowest.", "r²SCAN can give a metal moments that are too large, or that the real one lacks, and can choose the wrong order."], "structure": {"cell": {"a": 3.919, "c": 15.587}, "sites": [["Rh", "1a", 0, 0, 0], ["Pt", "1c", 0.5, 0.5, 0], ["Pt", "1d", 0.5, 0.5, 0.5], ["Pt", "2h", 0.5, 0.5, 0.2499], ["Pt", "4i", 0, 0.5, 0.1257], ["Pt", "4i", 0, 0.5, 0.3748], ["Ga", "1b", 0, 0, 0.5], ["Ga", "2g", 0, 0, 0.2519]], "relaxed_in": "r²SCAN", "starting_structure": "a calculated one from the Alexandria database"}, "values": {"filled_shells": {"Rh 4d": {"electrons_per_atom": 8.1, "centre_eV": -2.87, "lower_mark_eV": -5.8, "upper_mark_eV": -0.5}, "Pt 5d": {"electrons_per_atom": 8.9, "centre_eV": -3.55, "lower_mark_eV": -6.1, "upper_mark_eV": -1.1}, "Ga 4s": {"electrons_per_atom": 1.2, "centre_eV": -7.2, "lower_mark_eV": -9.9, "upper_mark_eV": -1.0}, "Ga 4p": {"electrons_per_atom": 2.1, "centre_eV": -5.08, "lower_mark_eV": -8.0, "upper_mark_eV": -1.9}}, "states_at_the_fermi_level_per_eV_per_atom": 0.85, "mean_states_per_eV_per_atom_in_ranges_from_the_fermi_level": {"−1.5 to 0 eV": 0.89, "−0.3 to 0 eV": 0.8, "0 to 0.3 eV": 0.85, "0 to 1.5 eV": 0.4}, "shares_at_the_fermi_level_percent": {"Pt 5d": 79, "Rh 4d": 12, "Ga 4p": 2, "Ga 4s": 2, "the rest": 5}, "states_at_the_fermi_level_per_eV_per_atom_of_its_element": {"Rh 4d": 1.69, "Pt 5d": 0.89, "Ga 4s": 0.068, "Ga 4p": 0.096}}, "ground_state": {"method": "r²SCAN", "program": "our DFT code", "energy_above_hull_meV_per_atom": 32, "magnetic_order": "ferromagnetic"}, "notes_on_the_results": {"notes": ["Within 1.5 eV of the Fermi level the density of states, per eV and atom and averaged over about 0.1 eV, is highest (1.21) at the lower end of that range. Within 1.5 eV of the Fermi level it is lowest (0.15) at +1.20 eV."]}, "run_times": {"this_property": ["Our DFT code, r²SCAN single point with density of states (16 atoms, 243 k-points, 1,445-point k-mesh for the density of states, spin-polarised): 41 s on 16 vCPUs (AMD EPYC)."]}}